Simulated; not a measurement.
{"formula": "TbRuAsO", "space_group": "P4/nmm", "property": "plasma frequency and Fermi velocity", "method": {"name": "r²SCAN", "program": "Our DFT code and BoltzTraP2 26.3.1", "known_error": "In our tests on 28 metals, its plasma frequencies missed the measured ones by 13% in the median and were mostly too high, most of all in the magnets Fe and FeSn, at 1.7 and 2.6 times the measured."}, "notes": ["BoltzTraP2 interpolated the bands from 369 irreducible k-points. The sums over the Fermi surface are at 300 K, without spin–orbit coupling. The plasma frequency is Drude's, unscreened. All electrons are taken to have one mean free path λ, which isn't calculated. Correlations that make electrons heavier are left out.", "The remaining notes are on the crystal's structure and ground state.", "Tb is calculated as trivalent, with its 4f electrons held in the core, so their moment and levels are left out. Its PAW file is pslibrary's, regenerated with an added f projector that was set by agreement with VASP."], "structure": {"origin_choice": 2, "cell": {"a": 4.026, "c": 8.097}, "sites": [["Tb", "2c", 0.25, 0.25, 0.3695], ["Ru", "2a", 0.75, 0.25, 0], ["As", "2c", 0.25, 0.25, 0.8359], ["O", "2b", 0.75, 0.25, 0.5]], "relaxed_in": "r²SCAN", "starting_structure": "a measured one from the Crystallography Open Database"}, "values": {"plasma_frequency_eV": 2.81, "rms_fermi_velocity_1e5_m_per_s": 4.61, "resistivity_times_mean_free_path_1e-16_ohm_m2": 29.9, "lowest_plasma_frequency_eV": 0.4, "highest_plasma_frequency_eV": 3.42, "resistivity_times_mean_free_path_along_best_axis_1e-16_ohm_m2": 20.0, "resistivity_times_mean_free_path_along_worst_axis_1e-16_ohm_m2": null}, "ground_state": {"method": "r²SCAN", "program": "our DFT code", "energy_above_hull_meV_per_atom": 0, "magnetic_order_without_4f_moments": "none"}, "notes_on_the_results": {"notes": ["The plasma frequency is 3.42 eV in the ab plane and 0.40 along c, with a root mean square of 2.81. On their own k-mesh, these sums have 0.23 states per eV and atom at the Fermi level.", "The resistivity times λ is 20.0 × 10⁻¹⁶ Ω m² in the ab plane and 1800 along c, with a harmonic mean of 29.9. A product of over 999 isn't given as a value, since it is only rough, and the k-mesh's noise can make it far too low."]}, "run_times": {"this_property": ["Our DFT code, r²SCAN single point with band energies, 2 runs (8 atoms, 384 k-points): 14 s (bands at 65 k-points) and 17 s (bands at 160 k-points) on 4 vCPUs (AMD EPYC).", "Our DFT code, r²SCAN single point with band energies, 3 runs (8 atoms, 384 k-points): from 10 s (bands at 369 k-points) to 11 s (bands at 320 k-points) on 16 vCPUs (AMD EPYC), summing to 32 s.", "BoltzTraP2, band interpolation and Boltzmann transport, 3 runs (8 atoms, 6 bands): from 3 s (65 irreducible k-points) to 3 s (369 irreducible k-points) on 4 vCPUs (AMD EPYC), summing to 9 s.", "Together these used 11 vCPU-minutes."]}}